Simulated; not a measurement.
{"formula": "LaCu2ScO2Se2", "space_group": "P4mm", "property": "lattice thermal conductivity", "of": {"temperature_K": 300}, "method": {"name": "harmonic phonons by finite displacements in r²SCAN", "program": "Our DFT code for the forces and phonopy 4.13 for the interpolation, with our own scripts for the force constants and sums", "known_error": "In our tests of r²SCAN, 11 of 136 crystals with a measured structure had an imaginary mode, and in 7 crystals whose lowest mode was at 20i to 73i cm⁻¹, VASP's lay within 9 cm⁻¹ of it."}, "notes": ["The remaining notes are on the crystal's structure and ground state.", "r²SCAN binds monovalent Cu in oxides too weakly against divalent Cu and the metal, by about 0.1 eV for each Cu atom in our test against measurement. So it makes Cu₂O unstable against CuO and Cu, though the real one is stable.", "r²SCAN puts Cu's and Ag's filled d levels too high, so such a compound's gap is typically 0.6 to 1.1 eV too narrow, and can close."], "values": {"conductivity_W_per_m_K": null}, "structure": {"cell": {"a": 3.876, "c": 8.786}, "sites": [["La", "1a", 0, 0, 0], ["Cu", "2c", 0.5, 0, 0.3699], ["Sc", "1b", 0.5, 0.5, 0.7463], ["O", "2c", 0.5, 0, 0.8433], ["Se", "1a", 0, 0, 0.5428], ["Se", "1b", 0.5, 0.5, 0.1851]], "relaxed_in": "r²SCAN", "starting_structure": "a calculated one from the Open Quantum Materials Database"}, "ground_state": {"method": "r²SCAN", "program": "our DFT code", "energy_above_hull_meV_per_atom": 101, "magnetic_order": "none"}, "notes_on_the_results": {"notes": ["No conductivity was calculated, since the Boltzmann equation needs every phonon to be real.", "There are imaginary modes at 1 of the 8 wavevectors that were calculated. The lowest calculated mode is 31i cm⁻¹ at Z. It has 28% of its kinetic energy on La, 28% on Se, 20% on Sc and 18% on Cu, and moves the atoms mostly perpendicular to c. Sc moves furthest. So the crystal would distort at 0 K, unless zero-point motion prevents it. Heat can make such a structure stable, which harmonic phonons can't show."]}, "run_times": {"this_property": ["Our DFT code, r²SCAN single point, 13 runs (8 atoms, 256 k-points): 25 to 56 s each on 4 vCPUs (Intel Xeon), summing to 11 min.", "Our DFT code, r²SCAN single point, 44 runs: from 16 s (16 atoms, 128 k-points) to 1.9 min (32 atoms, 64 k-points) on 16 vCPUs, summing to 36 min.", "Our DFT code, r²SCAN DFPT permittivity and Born charges with their ground state (8 atoms, 192 k-points, further k-points of its own for the field's response): 52 s on 16 vCPUs (Intel Xeon).", "phonopy, phonon spectrum and thermal properties from given force constants (8 atoms): 1 s on 4 vCPUs (AMD EPYC).", "phonopy, phonon density of states from given force constants (8 atoms): 1 s on 4 vCPUs (AMD EPYC).", "Together these used 11 vCPU-hours."]}}